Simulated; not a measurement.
{"formula": "BiF5", "space_group": "I4/m", "property": "point defect", "of": {"defect": "interstitial Li"}, "method": {"name": "r²SCAN+rVV10 supercell at one k-point, searched from several starting structures in PBEsol, corrected for its size, and set against HSE06's band edges", "program": "VASP 6.6.1, with our DFT code for the band edges and the permittivity, and pydefect 0.10.1 for the correction", "known_error": "This sort of defect wasn't checked systematically, but donors' levels deeper than 0.1 eV were 0.4 eV from measured ones on average, and anion vacancies' 0.6 eV; formation energies were 0.5 eV off for Schottky and Frenkel pairs, nearly all in halides, and a like calculation of neutral oxygen vacancies was 0.8 eV off."}, "notes": ["Charges from +1 to −1 were calculated, in a supercell of 60 atoms whose images lie 9.9 Å apart. There, at one mean-value k-point, away from Γ, VASP relaxed eight defect structures with PBEsol, and then, with r²SCAN+rVV10, the best at each charge that the defect held. A relaxation stops, often at its first step in the second functional, once it is predicted to gain under 4 meV more in the first or 8 meV in the second, and that gain is counted. One that runs out of steps may have up to 50 meV left. The size correction (after Kumagai and Oba) uses a static permittivity of 4.3 to 12.9 by axis.", "The band edges are HSE06's, by our DFT code, 4.1 eV apart. Aligned by the mean electrostatic potential, HSE06's valence-band top lies 1.08 eV below r²SCAN+rVV10's, and its conduction-band bottom 0.39 eV above r²SCAN+rVV10's, whose gap is 2.65 eV with the supercell's settings. These values leave out spin–orbit coupling, which widens the ground state's gap by 0.04 eV. Unless it is said below, a deep level stays put while those edges move, so its depth changes by that edge's shift.", "Only its likeliest places were calculated, so a lower one may have been missed. Only the nearest neighbours are listed, so longer bonds may be left out.", "The remaining notes are on the crystal's structure and ground state.", "The gap of a halide in r²SCAN+rVV10 is typically 25 to 35% too narrow, by our tests."], "caution": "Some of these results are doubtful; see the notes after them.", "values": {"stable_charges": null, "transition_levels": null, "formation_energy_with_fermi_level_at_valence_band_top_eV": null, "formation_energy_with_fermi_level_in_mid_gap_eV": null}, "structure": {"cell": {"a": 6.29, "c": 4.26}, "sites": [["Bi", "2a", 0, 0, 0], ["F", "2b", 0, 0, 0.5], ["F", "8h", 0.1019, 0.2955, 0]], "relaxed_in": "r²SCAN+rVV10", "starting_structure": "a measured one from the Crystallography Open Database"}, "ground_state": {"method": "r²SCAN+rVV10", "program": "our DFT code", "energy_above_hull_meV_per_atom": 0, "magnetic_order": "none"}, "notes_on_the_results": {"notes": ["The defect's levels aren't settled, since at a charge of −1 the whole cell rearranged. Started from the same rearrangement, the perfect supercell gains nothing that matters in PBEsol, so the rearrangement is the defect's own, and reaches too far for this cell.", "The study goes on without counting those runs of the defect, so none of the numbers below is settled. That leaves no calculated state at a charge of −1, though one there may be stable. It may lie far lower, so any formation energy below may be far too high, and any charge beyond those that were calculated is a guess. As the Fermi level rises through the gap, the defect's charge goes from +1 to 0. (+1/0) lies 2.87 eV above the valence-band top and 1.24 eV below the conduction-band bottom: its electron traps itself on and around one Bi (one with 6 F neighbours). That comes from the closed shell's own orbital, counted from the band edge, which avoids the self-interaction that spreads such a carrier. This level moves with that edge, so HSE06's shift is no part of its depth. In our tests an electron that spreads this far over its neighbours came out up to 1 eV deeper than in HSE06, where that charge often wasn't stable.", "At a charge of +1, it has 4 F at 1.86 Å. At a charge of 0 the defect has the trapped electron. 26% of its orbital is on one Bi, with 58% in all on four F nearby. The Bi's 6 bonds to F, of 1.98 to 2.13 Å, lengthen by between 0.09 and 0.11 Å.", "Formation energy, not settled: 0.10 eV with the Fermi level in mid-gap (−1.96 eV at the valence-band top and 0.91 eV at the conduction-band bottom), with a chemical potential, counted from the element at 0 K, of −6.66 eV for Li, in equilibrium with solid BiF₃ from the Materials Project and solid LiBiF₆ from the Materials Project. By these energies the crystal can't form from F₂ at 1000 K and 1 bar (−1.09 eV for F), so the growth that needs the least of that gas is taken, whether or not it is the best. Where the energy is below zero, the defect would form until it had moved the Fermi level.", "At a charge of 0 the defect can capture a hole from the valence-band top, which frees 2.87 eV. Its luminescence isn't settled, since its levels aren't, so these numbers are only for information. The atoms then move, by 3.0 amu^½ Å in mass-weighted distance, and give 1.17 eV to phonons, so the emission peaks at 1.70 eV. Of that relaxation, 0.42 eV is the correction for the cell's size, mostly for the ions' polarisation beyond it. The motion and its forces are only those within the cell. By the forces that set off that motion, the phonons' mean energy is 56 meV, and so the Huang–Rhys factor is 21. That makes the band 0.60 eV wide at half its height in the cold, and 0.68 eV at 300 K. The two states' parabolas cross 0.62 eV up, which is the classical barrier to capture without light. Any error in HSE06's gap passes into these energies.", "At a charge of −1 at least one starting structure didn't settle, or rearranged the whole cell, and is left out.", "These further numbers aren't settled. A state at a charge of −1 isn't counted, since the whole cell rearranged. If it is counted, then by r²SCAN+rVV10's own states, at +1 and −1, without the trapped one, (+1/−1) lies 1.11 eV below the conduction-band bottom.", "The remaining notes are on the crystal's structure and ground state.", "Its volume ends 8% smaller than in the measured structure from which it began. The calculation leaves out thermal and zero-point expansion.", "Learned potentials relaxed some other structures of this formula and put them higher, and DFT didn't calculate them, so one may still be lower."]}, "run_times": {"this_property": ["Our DFT code, r²SCAN single point, 2 runs (6 atoms): 6 s (108 k-points) and 7 s (500 k-points) on 4 vCPUs (AMD EPYC).", "Our DFT code, r²SCAN single point with band energies, 3 runs (6 atoms): from 6 s (108 k-points, bands at 16 k-points) to 7 s (7×7×7 k-mesh, bands at 4 k-points) on 4 vCPUs (AMD EPYC), summing to 20 s.", "Our DFT code, HSE06 single point with band energies (6 atoms, 6×6×6 k-mesh, bands at 1 k-point): 26 s on 16 vCPUs (AMD EPYC).", "Our DFT code, r²SCAN DFPT Γ-point phonons, permittivity and Born charges with their ground state (6 atoms, 108 k-points, further k-points of its own for the field's response): 26 s on 4 vCPUs (AMD EPYC).", "pydefect, finite-size charge corrections, 12 runs: 3 to 4 s each on 4 vCPUs (AMD EPYC), summing to 38 s.", "Its runs, timed or not, include those on the perfect crystal, and any on an element, but not those behind its hull of competing phases."]}}